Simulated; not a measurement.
{"formula": "C12H13O9Rb", "space_group": "P-1", "property": "electric field gradients and quadrupole couplings", "method": {"name": "r²SCAN+rVV10", "program": "dft", "known_error": "In our tests on 74 crystals, 83 quadrupole couplings of various elements lay typically 10% from the measured ones, and within 25% four times in five, though small ones can be far off."}, "notes": ["The gradients are for atoms at rest. Vzz is the tensor's principal value of largest size. A coupling is the size of eQVzz/h, for the isotope's tabulated quadrupole moment Q (Stone, IAEA, INDC(NDS)-0833, 2021). A site's number counts its element's sites in the structure's order.", "Our tests had no ²H. Where water or a CH₃, NH₃ or NH₄ group turns, a measured coupling is an average, and can be far smaller.", "The remaining notes are on the crystal's structure and ground state.", "The gap in r²SCAN+rVV10 is typically 20 to 30% too narrow, by our tests."], "caution": "Some of these results are doubtful; see the notes after them.", "values": {"sites": {"Rb": {"Vzz_1e21_V_per_m2": 4.84, "asymmetry": 1.0, "isotope": "87Rb", "quadrupole_coupling_size_MHz": 15.6, "highest_NQR_line_MHz": 9.03}, "H1": {"Vzz_1e21_V_per_m2": 2.78, "asymmetry": 0.01, "isotope": "2H", "quadrupole_coupling_size_MHz": 0.192, "highest_NQR_line_MHz": 0.144}, "H2": {"Vzz_1e21_V_per_m2": 2.9, "asymmetry": 0.05, "isotope": "2H", "quadrupole_coupling_size_MHz": 0.2, "highest_NQR_line_MHz": 0.153}, "H3": {"Vzz_1e21_V_per_m2": 3.55, "asymmetry": 0.11, "isotope": "2H", "quadrupole_coupling_size_MHz": 0.245, "highest_NQR_line_MHz": 0.191}, "H4": {"Vzz_1e21_V_per_m2": 2.11, "asymmetry": 0.16, "isotope": "2H", "quadrupole_coupling_size_MHz": 0.146, "highest_NQR_line_MHz": 0.115}, "H5": {"Vzz_1e21_V_per_m2": 2.69, "asymmetry": 0.01, "isotope": "2H", "quadrupole_coupling_size_MHz": 0.186, "highest_NQR_line_MHz": 0.14}, "H6": {"Vzz_1e21_V_per_m2": 3.54, "asymmetry": 0.1, "isotope": "2H", "quadrupole_coupling_size_MHz": 0.244, "highest_NQR_line_MHz": 0.19}, "H7": {"Vzz_1e21_V_per_m2": 2.07, "asymmetry": 0.19, "isotope": "2H", "quadrupole_coupling_size_MHz": 0.143, "highest_NQR_line_MHz": 0.114}, "H8": {"Vzz_1e21_V_per_m2": 2.97, "asymmetry": 0.04, "isotope": "2H", "quadrupole_coupling_size_MHz": 0.205, "highest_NQR_line_MHz": 0.156}, "H9": {"Vzz_1e21_V_per_m2": 2.56, "asymmetry": 0.03, "isotope": "2H", "quadrupole_coupling_size_MHz": 0.177, "highest_NQR_line_MHz": 0.134}, "H10": {"Vzz_1e21_V_per_m2": 1.64, "asymmetry": 0.12, "isotope": "2H", "quadrupole_coupling_size_MHz": 0.114, "highest_NQR_line_MHz": 0.089}, "H11": {"Vzz_1e21_V_per_m2": 2.66, "asymmetry": 0.02, "isotope": "2H", "quadrupole_coupling_size_MHz": 0.184, "highest_NQR_line_MHz": 0.139}, "H12": {"Vzz_1e21_V_per_m2": 2.79, "asymmetry": 0.02, "isotope": "2H", "quadrupole_coupling_size_MHz": 0.193, "highest_NQR_line_MHz": 0.146}, "H13": {"Vzz_1e21_V_per_m2": 2.65, "asymmetry": 0.02, "isotope": "2H", "quadrupole_coupling_size_MHz": 0.183, "highest_NQR_line_MHz": 0.138}, "C1": {"Vzz_1e21_V_per_m2": 3.86, "asymmetry": 0.84}, "C2": {"Vzz_1e21_V_per_m2": 2.43, "asymmetry": 0.77}, "C3": {"Vzz_1e21_V_per_m2": 1.0, "asymmetry": 0.75}, "C4": {"Vzz_1e21_V_per_m2": -0.66, "asymmetry": 0.83}, "C5": {"Vzz_1e21_V_per_m2": 4.11, "asymmetry": 0.72}, "C6": {"Vzz_1e21_V_per_m2": 2.46, "asymmetry": 0.74}, "C7": {"Vzz_1e21_V_per_m2": -1.05, "asymmetry": 0.49}, "C8": {"Vzz_1e21_V_per_m2": 4.11, "asymmetry": 0.4}, "C9": {"Vzz_1e21_V_per_m2": -0.97, "asymmetry": 0.76}, "C10": {"Vzz_1e21_V_per_m2": 1.09, "asymmetry": 0.81}, "C11": {"Vzz_1e21_V_per_m2": -1.17, "asymmetry": 0.71}, "C12": {"Vzz_1e21_V_per_m2": 3.91, "asymmetry": 0.84}, "O1": {"Vzz_1e21_V_per_m2": -14.4, "asymmetry": 0.11, "isotope": "17O", "quadrupole_coupling_size_MHz": 8.9, "highest_NQR_line_MHz": 2.66}, "O2": {"Vzz_1e21_V_per_m2": 12.2, "asymmetry": 0.18, "isotope": "17O", "quadrupole_coupling_size_MHz": 7.53, "highest_NQR_line_MHz": 2.24}, "O3": {"Vzz_1e21_V_per_m2": -13.8, "asymmetry": 0.28, "isotope": "17O", "quadrupole_coupling_size_MHz": 8.53, "highest_NQR_line_MHz": 2.52}, "O4": {"Vzz_1e21_V_per_m2": -13.1, "asymmetry": 0.83, "isotope": "17O", "quadrupole_coupling_size_MHz": 8.14, "highest_NQR_line_MHz": 2.21}, "O5": {"Vzz_1e21_V_per_m2": -12.3, "asymmetry": 0.64, "isotope": "17O", "quadrupole_coupling_size_MHz": 7.58, "highest_NQR_line_MHz": 2.13}, "O6": {"Vzz_1e21_V_per_m2": 11.8, "asymmetry": 0.2, "isotope": "17O", "quadrupole_coupling_size_MHz": 7.32, "highest_NQR_line_MHz": 2.18}, "O7": {"Vzz_1e21_V_per_m2": -11.7, "asymmetry": 0.74, "isotope": "17O", "quadrupole_coupling_size_MHz": 7.22, "highest_NQR_line_MHz": 1.99}, "O8": {"Vzz_1e21_V_per_m2": 12.4, "asymmetry": 0.22, "isotope": "17O", "quadrupole_coupling_size_MHz": 7.66, "highest_NQR_line_MHz": 2.28}, "O9": {"Vzz_1e21_V_per_m2": -14.4, "asymmetry": 0.13, "isotope": "17O", "quadrupole_coupling_size_MHz": 8.89, "highest_NQR_line_MHz": 2.66}}}, "structure": {"cell": {"a": 8.076, "b": 9.593, "c": 9.591, "alpha": 117.82, "beta": 93.9, "gamma": 100.11}, "sites": [["Rb", "2i", 0.2097, 0.0616, 0.3178], ["H", "2i", 0.0003, 0.435, 0.8111], ["H", "2i", 0.0033, 0.3975, 0.5342], ["H", "2i", 0.0884, 0.8215, 0.4259], ["H", "2i", 0.1575, 0.1378, 0.989], ["H", "2i", 0.1721, 0.6961, 0.035], ["H", "2i", 0.2489, 0.8461, 0.5466], ["H", "2i", 0.2647, 0.6681, 0.3225], ["H", "2i", 0.2763, 0.5329, 0.4896], ["H", "2i", 0.2813, 0.4715, 0.9642], ["H", "2i", 0.3397, 0.0866, 0.7716], ["H", "2i", 0.4196, 0.8125, 0.9961], ["H", "2i", 0.5089, 0.6954, 0.7262], ["H", "2i", 0.4758, 0.4037, 0.074], ["C", "2i", 0.0067, 0.7501, 0.8951], ["C", "2i", 0.114, 0.4691, 0.627], ["C", "2i", 0.118, 0.4958, 0.7938], ["C", "2i", 0.1561, 0.6809, 0.9142], ["C", "2i", 0.2385, 0.2538, 0.753], ["C", "2i", 0.2575, 0.5415, 0.6036], ["C", "2i", 0.2686, 0.4364, 0.8371], ["C", "2i", 0.3091, 0.914, 0.8752], ["C", "2i", 0.3257, 0.7643, 0.8872], ["C", "2i", 0.3937, 0.6365, 0.7487], ["C", "2i", 0.4381, 0.5216, 0.8118], ["C", "2i", 0.4708, 0.5962, 0.3025], ["O", "2i", 0.0418, 0.2462, 0.2258], ["O", "2i", 0.0659, 0.1937, 0.9756], ["O", "2i", 0.1133, 0.1582, 0.6525], ["O", "2i", 0.21, 0.823, 0.4375], ["O", "2i", 0.2709, 0.0242, 0.9972], ["O", "2i", 0.3105, 0.5754, 0.2417], ["O", "2i", 0.3385, 0.9238, 0.7517], ["O", "2i", 0.362, 0.2094, 0.8059], ["O", "2i", 0.4641, 0.3, 0.5611]], "relaxed_in": "r²SCAN+rVV10", "starting_structure": "a measured one from the Crystallography Open Database"}, "ground_state": {"method": "r²SCAN+rVV10", "program": "dft", "energy_above_hull_meV_per_atom": 152, "magnetic_order": "none"}, "notes_on_the_results": {"notes": ["Where the asymmetry is near 1, Vzz's sign and axis say little."]}, "run_times": {"this_property": ["r²SCAN+rVV10 single point with electric field gradients (70 atoms, 64 k-points): 32 s on 16 vCPUs (AMD EPYC)."]}}